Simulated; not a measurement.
{"formula": "(NH4)2TiF6", "space_group": "P-3m1", "property": "relaxed structure and formation energy", "method": {"name": "r²SCAN+rVV10", "program": "dft", "known_error": "On molecular and organic crystals with hydrogen in our tests, none with a Hubbard U, it put 14 formation energies 0.1 eV per atom below their measured enthalpies, and made volumes 5% too small, on average. Its competing phases and elements may have used any of our builds. Put on one zero, their energies agreed within 0.13 meV per atom in nine of ten, but about one magnetic run in fifty ended in another state."}, "notes": ["The hull is built from a list of measured and predicted phases of these elements, in the same method. Most of those were relaxed by a learned potential and then loosely by DFT, which in a few left the potential's cell as it was.", "In our tests the cohesive energies of 22 transition metals missed by 0.4 eV per atom on average, and a compound carries its elements' errors in proportion.", "The formation energy leaves out zero-point energy, which matters with so much hydrogen, and in our tests those of compounds rich in N–H bonds lay 0.06 to 0.19 eV per atom below their measured enthalpies.", "The cohesive energy is relative to free atoms, and not to free molecules.", "A label such as H1 counts that element's sites, in the structure's order.", "In a crystal of molecules, the gap in r²SCAN+rVV10 was typically 35 to 45% narrower than by G₀W₀ in our tests."], "values": {"formation_energy_eV_per_atom": -1.829, "energy_above_hull_meV_per_atom": 0, "cohesive_energy_eV_per_atom": 4.09, "band_gap_eV": 5.52, "gap_is_direct": true, "least_direct_gap_eV": 5.52, "density_g_per_cm3": 2.39, "volume_Å3_per_atom": 8.08, "magnetic_order": "none", "dimensions_of_bonding": 0, "is_polar": false, "nearest_neighbours_Å": {"N–H": 1.02, "Ti–F": 1.87}, "neighbours": {"N": "4 H at 1.02 Å", "H1": "1 N at 1.02 Å, facing 3 F at 2.33 Å (N–H···F 128°)", "H2": "1 N at 1.02 Å, facing 1 F at 2.01 Å (N–H···F 136°)", "Ti": "6 F at 1.87 Å [TiF₆ octahedron]", "F": "1 Ti at 1.87 Å"}, "lowest_mixture_of_other_formulas": [{"formula": "NH4F", "space_group": "P-43m", "share_of_atoms": 0.706, "formation_energy_eV_per_atom": -0.962, "structure_is_from": "our own calculations"}, {"formula": "TiF4", "space_group": "P-42_1m", "share_of_atoms": 0.294, "formation_energy_eV_per_atom": -3.656, "structure_is_from": "our own calculations"}], "energy_above_that_mixture_meV_per_atom": -74}, "measured": ["Measured at an unlisted temperature: a = 5.920 Å and c = 4.702 Å (Tun and Brown, Acta Crystallographica B 38, 1792, 1982; COD 2107203). The relaxed volume is 3.8% smaller. In the measured cell, the relaxed fractional coordinates put every atom but H within 0.05 Å of its measured place, and every H within 0.20 Å. A measured place of H is often rough, above all where it was found with X-rays, which hardly see H and put it too near the atom that it is bonded to.", "Measured: volume 8.39 Å³/atom (diffraction)."], "structure": {"cell": {"a": 5.857, "c": 4.62}, "sites": [["N", "2d", "1/3", "2/3", 0.3023], ["H", "2d", "1/3", "2/3", 0.0811], ["H", "6i", 0.2388, 0.7612, 0.3791], ["Ti", "1a", 0, 0, 0], ["F", "6i", 0.1521, 0.8479, 0.7704]], "relaxed_in": "r²SCAN+rVV10", "before_relaxation": {"source": "a measured one from the Crystallography Open Database", "space_group": "P-3m1", "cell": {"a": 5.92, "c": 4.702}, "sites": [["N", "2d", "1/3", "2/3", 0.3094], ["H", "2d", "1/3", "2/3", 0.12], ["H", "6i", 0.258, 0.742, 0.372], ["Ti", "1a", 0, 0, 0], ["F", "6i", 0.1496, 0.8504, 0.7773]]}}, "notes_on_the_results": {"notes": ["DFT reaches this structure both by itself and after a learned potential has taken the relaxation's first steps. No distortion of lower symmetry was looked for, except any that an order of spins or orbitals brings, so the crystal may be unstable against one.", "The strongest bonds, judged by their lengths, form separate TiF₆ and NH₄ groups, and the shortest contact between those is H–F at 2.01 Å. Between atoms other than H it is N–F at 2.84 Å.", "The formation energy is relative to N₂ molecules, H₂ molecules, ω-Ti (lower in r²SCAN+rVV10 than its usual form) and F₂ molecules.", "The NH₄F in the mixture lies 11 meV per atom below a measured form, which is in space group P6_3mc (COD 2107259).", "Another structure of this formula, one from the Materials Project in space group C2/m, lies 8 meV per atom above the crystal.", "The relaxed crystal is itself among the listed phases, one from the Materials Project, and the Materials Project or the COD lists a sample in its space group.", "No moments survive from a start with parallel spins.", "The band gap is direct, at Γ."]}, "run_times": {"relaxation_and_ground_state": ["r²SCAN+rVV10 single point, 2 runs (17 atoms, 80 k-points, spin-polarised): 5 to 6 s each on 4 vCPUs (AMD EPYC 9R45).", "r²SCAN+rVV10 relaxation, 4 runs (17 atoms): from 7 s (80 k-points, 7 steps) to 13 s (384 k-points, 2 steps) on 4 vCPUs, summing to 44 s.", "r²SCAN+rVV10 single point with band energies (17 atoms, 80 k-points, bands at 68 k-points): 5 s on 16 vCPUs (AMD EPYC).", "r²SCAN+rVV10 single point with band energies (17 atoms, 80 k-points, bands at 3 k-points): 6 s on 4 vCPUs (AMD EPYC).", "Together these used 5.4 vCPU-minutes."]}}